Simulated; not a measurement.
{"formula": "Ba3AgUS6", "space_group": "R-3c", "property": "surface energy and band edges", "of": {"face": "(1 0 -1 1)", "termination": "half a plane of S, with half a plane of BaAg at 0.38 Å, half a plane of S at 0.76 Å and Ba at 1.44 Å beneath it as cut"}, "method": {"name": "r²SCAN+rVV10 on a slab", "program": "dft"}, "notes": ["The cut isn't flat, but goes round some atoms.", "The cut breaks 14.1 Ba–S (3.15 to 3.40 Å), 2.8 Ag–S (2.87 Å) and 1.4 U–S (2.61 Å) bonds per nm², besides 1.4 Ag–U (3.47 Å) contacts, for the two new faces together.", "The slab is bare and stoichiometric. A learned potential (PET-OMat) chose its cut and starting positions, from which r²SCAN+rVV10 relaxed it, with its middle held.", "The values leave out spin–orbit coupling.", "The remaining notes are on the crystal's structure and ground state.", "A partly filled 5f shell has several states in r²SCAN, and a calculation can end in one that is up to 0.1 eV per atom above the lowest, with another gap and another ranking of the magnetic orders.", "The ground state's moments on uranium are the spins alone, without the orbital moments that spin–orbit coupling brings. The real moments on uranium, and their order, may be quite different, or they may vanish.", "r²SCAN puts the filled 5f levels of uranium too high and the empty ones too low, so the real gap may be much wider than r²SCAN's.", "With spin–orbit coupling a gap in r²SCAN+rVV10 is usually too narrow, so it needn't be nearer the real one than the gap without.", "r²SCAN+rVV10 can choose the wrong magnetic order, or give one to a crystal that really has none."], "caution": "Some of these results are doubtful; see the notes after them.", "structure": {"cell": {"a": 12.209, "c": 13.889}, "sites": [["Ag", "6a", 0, 0, 0.25], ["Ba", "18e", 0.374, 0, 0.25], ["U", "6b", 0, 0, 0], ["S", "36f", 0.0263, 0.1848, 0.3895]], "relaxed_in": "r²SCAN+rVV10", "starting_structure": "a calculated one from the Materials Project", "slab": {"atoms": 132, "thickness_A": 25.2, "surface_cell": {"a": 11.64, "b": 12.21, "gamma": 90.0}}}, "values": {"surface_energy_J_per_m2": null, "ionisation_energy_eV": null, "electron_affinity_eV": null}, "ground_state": {"method": "r²SCAN+rVV10", "program": "dft", "energy_above_hull_meV_per_atom": 0, "magnetic_order": "antiferromagnetic"}, "notes_on_the_results": {"notes": ["More than 3.5 Å below the face, neighbouring atoms move 0.7 Å against each other as the slab relaxes, so it may no longer be a piece of this crystal. So its figures are unreliable, and none is given as a value.", "The remaining notes are on the crystal's structure and ground state.", "The ground state's band edges weren't searched for again with spin–orbit coupling, so its gap with that may be too wide."], "on_the_method": {"known_error": "None applies, since it gives no value."}}, "run_times": {"this_property": ["The learned potential PET-OMat, first guess at the structure, which DFT may not use (44 atoms): 14 s on 4 vCPUs (AMD EPYC).", "The learned potential PET-OMat, screening and relaxations of candidate slabs, 4 runs: from 1.7 min (at most 96 atoms, 1 face) to 13 min (at most 200 atoms, 7 faces) on 16 vCPUs (AMD EPYC), summing to 26 min.", "r²SCAN+rVV10 relaxation in a fixed cell, 6 runs (4 k-points, spin-polarised, cell with vacuum): from 87 s (44 atoms, 6 steps) to 18 min (132 atoms, 13 steps) on 16 vCPUs (AMD EPYC), summing to 32 min.", "r²SCAN+rVV10 single point, 11 runs (spin-polarised): from 23 s (44 atoms, 12 k-points) to 8.7 min (132 atoms, 9 k-points, cell with vacuum) on 16 vCPUs, summing to 26 min.", "r²SCAN+rVV10 single point with band energies, 4 runs (spin-polarised): from 24 s (44 atoms, 8 k-points, bands at 1 k-point) to 18 min (132 atoms, 9 k-points, bands at 14 k-points, cell with vacuum) on 16 vCPUs (AMD EPYC), summing to 31 min.", "HSE06 single point with band energies, 2 runs (44 atoms, 4 k-points, bands at 2 k-points, spin-polarised): 12 to 15 min each on 32 vCPUs (AMD EPYC).", "PBEsol+U single point, 2 runs (44 atoms, 4 k-points, spin-polarised): 82 s to 2.0 min each on 4 vCPUs (AMD EPYC).", "PBEsol+U search for the lowest filling of the orbitals (44 atoms, 4 k-points, spin-polarised, light settings): 1.8 min on 4 vCPUs (AMD EPYC).", "HSE06 single point, unfinished (44 atoms, 4 k-points, spin-polarised, cell with vacuum): 10 h on 16 vCPUs (AMD EPYC).", "HSE06 single point (44 atoms, 2 k-points, spin-polarised, cell with vacuum): 30 min on 16 vCPUs (AMD EPYC).", "Together these used 213 vCPU-hours.", "These runs were for 3 cuts of its faces together."]}}